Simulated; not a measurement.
{"material": "amorphous Ge₂₇Te₃₆Se₂₇S₁₀", "family": "selector and phase-change alloys", "design": {"base": "Te", "second": "Ge", "second_percent": 27, "third": "S", "third_percent": 10, "fourth": "Se", "fourth_percent": 27}, "nominal_atomic_percent": {"Ge": 27.0, "S": 10.0, "Se": 27.0, "Te": 36.0}, "method": "One cell of this glass, which learned potentials quenched from the melt and DFT then relaxed. One cell's values scatter about the glass's. The melts were cooled under a load, which was chosen to bring six trial glasses near their measured densities. So fast a quench leaves more disorder than a real glass has, and the composition may really crystallise or unmix. VASP then calculated the cells in r²SCAN+rVV10 at one k-point, without spin. A learned potential proposes how the ions follow a strain or a field, and directions in which it slides are pinned. That can leave one cell's modulus a fifth too high. The moduli are Voigt's averages, an upper bound. Neighbours are counted within 0.4 Å of the sum of their covalent radii but not across four-membered rings, and their means are over the atoms. The mean bond length averages each kind of bond's median. The formation energy is from the elements' crystals and molecules, with no correction. The electrons' responses are plain r²SCAN's. The spectrum is of independent electrons on a finer mesh, with the empty bands raised by HSE06's shift. Tauc's line is fitted where α is 100,000 to 400,000 per cm. The index is at 1550 nm, from that spectrum alone. The index leaves out the defects' absorption, below the Tauc gap or under 0.25 eV in r²SCAN. A nearly gapless cell's index can be a fifth from the others'.", "check_against_measurements": {"summary": "Against measurements on chalcogenide films and glasses, this method's mean error, and its root-mean-square error in a change, were: density 3% low and 4% (32 cases, and 1 with no value); Young's modulus 14% low and 20% (32 cases); index 7% high and 11% (18 cases); dielectric constant κ 4% high and 24% (8 cases, and 2 with no value); Tauc gap 22% low and 29% (27 cases). Over amorphous materials of all sorts, they were 1% high and 2% for 50 bond lengths, and 1% high and 13% for 53 coordination numbers. Between like materials the Tauc gap did no better than predicting no change. There were too few cases to judge dielectric constant κ. No formation energy or thermal conductivity was compared.", "properties": {"density": {"bar": "met", "least_change_taken_as_resolved": "10%"}, "Young's modulus": {"bar": "missed, with an error in a change of 20%, against a bar of 13% and 44% for predicting no change", "least_change_taken_as_resolved": "22%"}, "refractive index": {"bar": "missed, with an error in a change of 11%, against a bar of 3.5% and 22% for predicting no change", "least_change_taken_as_resolved": "13%"}, "mean bond length": {"bar": "missed, with an error in a change of 2.7% among films, against a bar of 2% and 22% for predicting no change", "least_change_taken_as_resolved": "4%"}, "mean coordination number": {"bar": "missed, with an error in a change of 13% (15% among films), against a bar of 10% and 69% for predicting no change", "least_change_taken_as_resolved": "17%"}}, "failed": {"Tauc gap, between like materials": "an error in a change of 29%, against a bar of 9% and 24% for predicting no change"}}, "atoms_in_the_cell": {"Ge": 27, "S": 10, "Se": 27, "Te": 36}, "density_g_per_cm3": 4.673, "youngs_modulus_gpa": 21.497, "mean_coordination": 2.54, "mean_bond_length_angstrom": 2.486, "formation_energy_ev_per_atom": -0.097, "static_dielectric_constant": 14.202, "refractive_index": 3.279, "tauc_gap_ev": 1.101, "bulk_modulus_gpa": 15.179, "shear_modulus_gpa": 8.504, "electronic_dielectric_constant": 9.984, "hse06_gap_between_levels_at_gamma_ev": 0.472, "failures": [], "structure_from_the_learned_potential": {"cubic_cell_side_angstrom": 14.61, "positions_angstrom": {"Ge": [[4.838, 11.076, 0.289], [9.882, 1.018, 4.485], [6.615, 11.74, 12.189], [1.876, 12.934, 0.668], [6.412, 0.387, 11.365], [2.992, 0.573, 4.11], [2.593, 9.891, 3.14], [11.785, 10.304, 13.768], [0.691, 8.751, 6.287], [0.041, 5.822, 12.35], [12.61, 3.1, 11.374], [1.851, 12.258, 5.802], [14.024, 5.456, 4.144], [6.391, 1.664, 3.606], [0.017, 5.962, 0.806], [12.588, 12.471, 9.099], [3.68, 1.979, 9.941], [7.167, 10.441, 9.585], [13.952, 5.247, 8.156], [10.372, 12.204, 3.612], [5.454, 7.189, 9.515], [10.023, 10.839, 7.299], [11.865, 3.563, 5.698], [1.827, 7.286, 9.483], [10.511, 3.465, 9.215], [1.221, 13.801, 9.058], [14.209, 12.537, 12.238]], "S": [[1.307, 12.382, 10.788], [1.163, 14.209, 4.909], [6.525, 10.163, 13.742], [4.629, 14.576, 10.08], [12.209, 2.032, 9.439], [12.395, 13.334, 11.178], [6.41, 13.691, 13.178], [13.944, 13.763, 7.892], [10.718, 12.89, 7.947], [11.357, 1.426, 6.109]], "Se": [[8.458, 2.327, 8.881], [6.229, 2.51, 12.417], [11.008, 4.846, 11.12], [0.055, 13.986, 14.085], [3.612, 7.548, 11.025], [5.112, 11.306, 10.403], [2.972, 12.792, 7.834], [0.318, 3.663, 11.418], [7.429, 8.238, 10.413], [0.91, 11.383, 2.255], [8.685, 11.611, 11.048], [8.218, 2.7, 4.744], [13.109, 10.172, 9.004], [1.463, 1.545, 9.185], [14.023, 10.296, 12.981], [14.513, 10.919, 5.606], [12.824, 5.894, 13.833], [10.514, 8.748, 12.504], [1.828, 5.442, 8.06], [3.198, 12.062, 13.5], [1.804, 6.294, 13.842], [1.926, 9.33, 8.258], [8.873, 13.534, 4.937], [11.702, 4.585, 3.613], [14.191, 3.599, 6.167], [0.605, 4.213, 2.187], [14.376, 7.456, 10.666]], "Te": [[3.079, 0.532, 1.485], [8.541, 6.003, 2.673], [10.436, 5.099, 7.222], [6.153, 7.44, 1.84], [3.689, 2.894, 12.386], [10.997, 10.074, 4.999], [8.069, 5.654, 13.094], [12.636, 13.371, 3.361], [2.82, 3.087, 4.781], [12.197, 1.683, 13.493], [11.269, 0.929, 2.276], [6.542, 4.862, 9.749], [10.754, 9.202, 9.174], [3.972, 11.069, 4.988], [9.113, 11.476, 1.386], [8.624, 14.604, 9.999], [9.606, 7.446, 0.037], [9.472, 1.652, 13.261], [2.175, 7.623, 4.414], [10.731, 12.661, 14.057], [8.927, 2.88, 1.081], [7.32, 0.536, 1.475], [6.968, 10.28, 3.474], [5.279, 14.576, 5.232], [4.718, 7.873, 7.079], [11.639, 9.288, 1.619], [8.416, 7.714, 4.872], [4.936, 3.411, 8.108], [5.575, 5.747, 14.309], [14.011, 7.983, 2.372], [5.589, 12.544, 2.293], [13.158, 7.39, 6.585], [6.295, 6.089, 5.805], [4.725, 3.566, 2.88], [3.617, 8.884, 0.994], [7.441, 10.756, 7.032]]}}, "structure_relaxed_by_dft": {"cubic_cell_side_angstrom": 14.737, "positions_angstrom": {"Ge": [[4.811, 11.126, 0.271], [9.961, 0.962, 4.503], [6.603, 11.858, 12.258], [1.837, 13.021, 0.646], [6.521, 0.408, 11.452], [2.966, 0.497, 4.104], [2.635, 10.034, 3.165], [11.949, 10.394, 13.995], [0.605, 8.833, 6.373], [0.037, 5.944, 12.492], [12.682, 3.267, 11.475], [1.864, 12.333, 5.917], [14.25, 5.36, 4.244], [6.445, 1.625, 3.666], [0.077, 6.041, 0.86], [12.734, 12.625, 9.198], [3.803, 2.021, 9.999], [7.221, 10.505, 9.67], [14.024, 5.268, 8.211], [10.421, 12.232, 3.603], [5.511, 7.208, 9.515], [10.161, 11.001, 7.402], [11.979, 3.491, 5.744], [1.835, 7.275, 9.498], [10.567, 3.518, 9.291], [1.25, 13.936, 9.185], [14.296, 12.623, 12.328]], "S": [[1.27, 12.452, 10.875], [1.162, 14.257, 4.968], [6.478, 10.243, 13.789], [4.797, 0.012, 10.079], [12.294, 2.124, 9.572], [12.483, 13.451, 11.293], [6.372, 13.81, 13.255], [14.088, 13.962, 8.024], [10.89, 13.059, 7.998], [11.469, 1.35, 6.113]], "Se": [[8.579, 2.27, 8.938], [6.402, 2.583, 12.407], [11.077, 4.998, 11.14], [0.005, 14.046, 14.196], [3.644, 7.401, 11.035], [5.146, 11.387, 10.435], [2.968, 12.875, 7.956], [0.283, 3.78, 11.547], [7.452, 8.294, 10.481], [0.914, 11.498, 2.273], [8.708, 11.683, 11.166], [8.281, 2.643, 4.81], [13.289, 10.324, 9.066], [1.554, 1.554, 9.302], [14.099, 10.341, 13.003], [14.631, 11.02, 5.676], [12.969, 6.098, 14.021], [10.466, 8.877, 12.779], [1.763, 5.497, 7.991], [3.126, 12.062, 13.626], [1.817, 6.406, 13.977], [1.885, 9.367, 8.336], [8.949, 13.589, 4.952], [11.922, 4.511, 3.643], [14.293, 3.549, 6.287], [0.652, 4.229, 2.156], [14.544, 7.53, 10.752]], "Te": [[2.971, 0.522, 1.46], [8.943, 6.115, 2.886], [10.516, 5.06, 7.204], [6.487, 7.393, 1.941], [3.851, 2.893, 12.453], [11.105, 10.163, 5.104], [8.3, 5.919, 13.286], [12.657, 13.441, 3.299], [2.832, 2.988, 4.868], [12.323, 1.887, 13.619], [11.218, 0.848, 2.233], [6.752, 4.946, 9.569], [10.931, 9.411, 9.303], [3.991, 11.135, 5.101], [9.067, 11.544, 1.386], [8.744, 14.719, 10.133], [9.339, 7.972, 0.179], [9.601, 1.713, 13.422], [2.08, 7.76, 4.405], [10.825, 12.705, 14.232], [8.931, 2.91, 1.127], [7.285, 0.573, 1.461], [6.937, 10.469, 3.41], [5.294, 14.561, 5.145], [4.75, 8.002, 7.135], [11.867, 9.301, 1.659], [8.509, 7.898, 4.99], [4.959, 3.481, 8.129], [5.857, 5.709, 14.556], [14.24, 8.053, 2.514], [5.515, 12.671, 2.235], [13.207, 7.431, 6.647], [6.232, 6.28, 5.654], [4.72, 3.482, 2.954], [3.78, 8.892, 1.131], [7.578, 10.904, 7.146]]}}, "run_times": ["melt and quench on a learned NEP in LAMMPS, and an anneal on PET-MAD-S 1.6, 6 runs (100 atoms): 680 to 829 s each on 4 vCPUs (AMD EPYC, Intel Xeon).", "r²SCAN+rVV10 relaxation in VASP, 6 runs (100 atoms): 759 to 2,268 s each on 16 vCPUs (AMD EPYC, Intel Xeon).", "r²SCAN response to a field in VASP, 4 runs (100 atoms): 1,454 to 3,827 s each on 16 vCPUs (AMD EPYC, Intel Xeon).", "r²SCAN+rVV10 force constants in VASP, 4 runs (100 atoms): 530 to 890 s each on 16 vCPUs (AMD EPYC, Intel Xeon).", "r²SCAN+rVV10 elastic constants in VASP, 6 runs (100 atoms): 949 to 1,512 s each on 16 vCPUs (AMD EPYC, Intel Xeon).", "HSE06 levels in VASP, 4 runs (100 atoms): 220 to 314 s each on 16 vCPUs (AMD EPYC, Intel Xeon).", "r²SCAN optical spectrum in VASP, 4 runs (100 atoms): 610 to 875 s each on 16 vCPUs (AMD EPYC, Intel Xeon)."]}